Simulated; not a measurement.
{"series": "A molecule breaks one of a surface atom's bonds (the proton's relay: none; the surface: Ge(100)-(2×1), with one Cl on each dimer atom; the site: 1; the bond: to Cl; the atom's end groups: Cl; the atom's bonds to the solid: 3)", "what_changes": "the etchant", "about": "These values are gathered from the members' own records, and the series may have further members that aren't given here. A pair of members is compared in the methods that have both. The methods disagree on it if two put it in opposite orders, each by more than any stated margin, and it's otherwise too close to tell if one is within that margin. Signs are counted likewise. A percentage is null where the mean size is within the margin. Agreement between methods doesn't show that they're right.", "quantities": [{"quantity": "the barrier from the lowest earlier minimum on the surface to the saddle, in eV", "methods_and_checks": ["Plane-wave PAW DFT on slabs in VASP 6.6.1, with no zero-point terms. A learned potential proposed the structures, r²SCAN+rVV10 converged them, and any other method is a single point on those. Where 17 saddles from the same search were set against experiments, mostly for small molecules on silicon and metals, r²SCAN+rVV10's energy from the gas was off by 0.38 eV on average (70% of their mean size), and too low in 16. Against seven measured activation energies of eliminations from silanes, halodisilanes and germanes in the gas, r²SCAN+rVV10 with zero-point terms was off by 0.18 eV on average (8%), and missed our mark on the changes between like reactions (0.28 eV off, or about 100% of their mean size). On those molecules ωB97M-V (7%) and CCSD(T) (5%) met our marks. The highest step of one atom's removal didn't predict the measured activation energies of eight whole etches of Si and SiO₂, and missed our mark. Three of those, all by halogens or their atoms, had a stage for which no path to a stable product was found, and the other five were off by 0.8 eV on average (about 80%). These checks, and any counts of repeated searches, are from calculations in our DFT code, another code. The quickest 26 of 28 steps that were searched afresh in both codes had the same sort of outcome, though in one a search found only a part of the path. Their r²SCAN+rVV10 barriers and other energies differed by a mean 0.018 eV (under 2%), and by at most 0.05 eV but for two reaction energies (0.13 and 0.28 eV), whose searches probably found different products. The other 2 weren't compared. RPBE has no dispersion term, so can put a state that dispersion binds, as it does a large adsorbed molecule, far too high. The methods' agreement is therefore also counted without it. A value “on a cluster” is a hybrid's on the slab, corrected to the named method on a cluster that is cut from it, and so isn't independent of that hybrid's."], "agreement": {"margin": 0.03, "all methods but CCSD(T) on a cluster and RPBE and ωB97M-V on a cluster": {"on_each_pair's_order": {"agree": 4, "disagree": 1, "too_close_to_tell": 1}}, "all methods": {"on_each_pair's_order": {"agree": 3, "disagree": 2, "too_close_to_tell": 1}}, "HSE06-D3(BJ) against r²SCAN+rVV10": {"on_each_pair's_order": {"agree": 5, "disagree": 0, "too_close_to_tell": 1}, "mean_difference": 0.0175, "mean_absolute_difference_as_percent_of_the_mean_size": 2.6}, "rev-vdW-DF2 against r²SCAN+rVV10": {"on_each_pair's_order": {"agree": 4, "disagree": 0, "too_close_to_tell": 2}, "mean_difference": -0.0275, "mean_absolute_difference_as_percent_of_the_mean_size": 7.2}, "RPBE against r²SCAN+rVV10": {"on_each_pair's_order": {"agree": 4, "disagree": 1, "too_close_to_tell": 1}, "mean_difference": -0.0525, "mean_absolute_difference_as_percent_of_the_mean_size": 13.6}, "ωB97M-V on a cluster against r²SCAN+rVV10": {"on_each_pair's_order": {"agree": 5, "disagree": 0, "too_close_to_tell": 1}, "mean_difference": 0.06, "mean_absolute_difference_as_percent_of_the_mean_size": 6.9}, "CCSD(T) on a cluster against r²SCAN+rVV10": {"on_each_pair's_order": {"agree": 3, "disagree": 0}, "mean_difference": 0.0833, "mean_absolute_difference_as_percent_of_the_mean_size": 12.6}}}, {"quantity": "the largest rise on the whole way from the reactants to the products, any desorption included, in eV", "methods_and_checks": ["Plane-wave PAW DFT on slabs in VASP 6.6.1, with no zero-point terms. A learned potential proposed the structures, r²SCAN+rVV10 converged them, and any other method is a single point on those. Where 17 saddles from the same search were set against experiments, mostly for small molecules on silicon and metals, r²SCAN+rVV10's energy from the gas was off by 0.38 eV on average (70% of their mean size), and too low in 16. Against seven measured activation energies of eliminations from silanes, halodisilanes and germanes in the gas, r²SCAN+rVV10 with zero-point terms was off by 0.18 eV on average (8%), and missed our mark on the changes between like reactions (0.28 eV off, or about 100% of their mean size). On those molecules ωB97M-V (7%) and CCSD(T) (5%) met our marks. The highest step of one atom's removal didn't predict the measured activation energies of eight whole etches of Si and SiO₂, and missed our mark. Three of those, all by halogens or their atoms, had a stage for which no path to a stable product was found, and the other five were off by 0.8 eV on average (about 80%). These checks, and any counts of repeated searches, are from calculations in our DFT code, another code. The quickest 26 of 28 steps that were searched afresh in both codes had the same sort of outcome, though in one a search found only a part of the path. Their r²SCAN+rVV10 barriers and other energies differed by a mean 0.018 eV (under 2%), and by at most 0.05 eV but for two reaction energies (0.13 and 0.28 eV), whose searches probably found different products. The other 2 weren't compared. RPBE has no dispersion term, so can put a state that dispersion binds, as it does a large adsorbed molecule, far too high. The methods' agreement is therefore also counted without it. A value “on a cluster” is a hybrid's on the slab, corrected to the named method on a cluster that is cut from it, and so isn't independent of that hybrid's."], "agreement": {"margin": 0.03, "all methods but CCSD(T) on a cluster and RPBE and ωB97M-V on a cluster": {"on_each_pair's_order": {"agree": 5, "disagree": 1}}, "all methods": {"on_each_pair's_order": {"agree": 2, "disagree": 4}}, "HSE06-D3(BJ) against r²SCAN+rVV10": {"on_each_pair's_order": {"agree": 5, "disagree": 0, "too_close_to_tell": 1}, "mean_difference": 0.0125, "mean_absolute_difference_as_percent_of_the_mean_size": 2.2}, "rev-vdW-DF2 against r²SCAN+rVV10": {"on_each_pair's_order": {"agree": 5, "disagree": 0, "too_close_to_tell": 1}, "mean_difference": -0.0475, "mean_absolute_difference_as_percent_of_the_mean_size": 5.7}, "RPBE against r²SCAN+rVV10": {"on_each_pair's_order": {"agree": 2, "disagree": 3, "too_close_to_tell": 1}, "mean_difference": 0.0625, "mean_absolute_difference_as_percent_of_the_mean_size": 17.5}, "ωB97M-V on a cluster against r²SCAN+rVV10": {"on_each_pair's_order": {"agree": 4, "disagree": 0, "too_close_to_tell": 2}, "mean_difference": -0.015, "mean_absolute_difference_as_percent_of_the_mean_size": 5.4}, "CCSD(T) on a cluster against r²SCAN+rVV10": {"on_each_pair's_order": {"agree": 2, "disagree": 1}, "mean_difference": -0.00667, "mean_absolute_difference_as_percent_of_the_mean_size": 13.2}}}, {"quantity": "the saddle's energy from the gas, in eV", "methods_and_checks": ["Plane-wave PAW DFT on slabs in VASP 6.6.1, with no zero-point terms. A learned potential proposed the structures, r²SCAN+rVV10 converged them, and any other method is a single point on those. Where 17 saddles from the same search were set against experiments, mostly for small molecules on silicon and metals, r²SCAN+rVV10's energy from the gas was off by 0.38 eV on average (70% of their mean size), and too low in 16. Against seven measured activation energies of eliminations from silanes, halodisilanes and germanes in the gas, r²SCAN+rVV10 with zero-point terms was off by 0.18 eV on average (8%), and missed our mark on the changes between like reactions (0.28 eV off, or about 100% of their mean size). On those molecules ωB97M-V (7%) and CCSD(T) (5%) met our marks. The highest step of one atom's removal didn't predict the measured activation energies of eight whole etches of Si and SiO₂, and missed our mark. Three of those, all by halogens or their atoms, had a stage for which no path to a stable product was found, and the other five were off by 0.8 eV on average (about 80%). These checks, and any counts of repeated searches, are from calculations in our DFT code, another code. The quickest 26 of 28 steps that were searched afresh in both codes had the same sort of outcome, though in one a search found only a part of the path. Their r²SCAN+rVV10 barriers and other energies differed by a mean 0.018 eV (under 2%), and by at most 0.05 eV but for two reaction energies (0.13 and 0.28 eV), whose searches probably found different products. The other 2 weren't compared. RPBE has no dispersion term, so can put a state that dispersion binds, as it does a large adsorbed molecule, far too high. The methods' agreement is therefore also counted without it. A value “on a cluster” is a hybrid's on the slab, corrected to the named method on a cluster that is cut from it, and so isn't independent of that hybrid's."]}, {"quantity": "the adsorption energy, in eV"}, {"quantity": "the reaction energy, in eV", "methods_and_checks": ["Plane-wave PAW DFT on slabs in VASP 6.6.1, with no zero-point terms. A learned potential proposed the structures, r²SCAN+rVV10 converged them, and any other method is a single point on those. Where 17 saddles from the same search were set against experiments, mostly for small molecules on silicon and metals, r²SCAN+rVV10's energy from the gas was off by 0.38 eV on average (70% of their mean size), and too low in 16. Against seven measured activation energies of eliminations from silanes, halodisilanes and germanes in the gas, r²SCAN+rVV10 with zero-point terms was off by 0.18 eV on average (8%), and missed our mark on the changes between like reactions (0.28 eV off, or about 100% of their mean size). On those molecules ωB97M-V (7%) and CCSD(T) (5%) met our marks. The highest step of one atom's removal didn't predict the measured activation energies of eight whole etches of Si and SiO₂, and missed our mark. Three of those, all by halogens or their atoms, had a stage for which no path to a stable product was found, and the other five were off by 0.8 eV on average (about 80%). These checks, and any counts of repeated searches, are from calculations in our DFT code, another code. The quickest 26 of 28 steps that were searched afresh in both codes had the same sort of outcome, though in one a search found only a part of the path. Their r²SCAN+rVV10 barriers and other energies differed by a mean 0.018 eV (under 2%), and by at most 0.05 eV but for two reaction energies (0.13 and 0.28 eV), whose searches probably found different products. The other 2 weren't compared. RPBE has no dispersion term, so can put a state that dispersion binds, as it does a large adsorbed molecule, far too high. The methods' agreement is therefore also counted without it. A value “on a cluster” is a hybrid's on the slab, corrected to the named method on a cluster that is cut from it, and so isn't independent of that hybrid's."]}]}